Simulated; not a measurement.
{"formula": "CrMn", "space_group": "Pm-3m", "property": "Bader charges", "method": {"name": "r²SCAN, with Bader's analysis of the density", "program": "our DFT code", "known_error": "In our tests on over 100 crystals, our DFT code's and VASP's mean charges of an element differed by 0.01 e in the median, and by about 0.3 e at most, in perchlorates, where our DFT code's match a calculation with all the electrons."}, "notes": ["A Bader charge is not an oxidation state: in a salt it's usually smaller, and in an alloy it also counts how the atoms share the space.", "Our own script averages the atoms' charges, and gives any maximum of the density on a bond between two like atoms of a non-metal or metalloid to those atoms.", "Electrons between the atoms, as in an electride, count as an atom's unless the density has a maximum there.", "The remaining notes are on the crystal's structure and ground state.", "r²SCAN puts the magnetic metals Cr, Fe and Co too low in energy beside many of their compounds, so one that has been made can seem unstable, most of all where that element is among its competing phases.", "r²SCAN can give a metal moments that are too large, or that the real one lacks, and can choose the wrong order.", "r²SCAN's large moments on Cr or Mn made several metals' volumes over 5% too large in our tests."], "caution": "The crystal's structure or ground state is in some doubt; see the notes after the results.", "values": {"mean_charges_e": {"Cr": 0.15, "Mn": -0.15}, "mean_basin_volumes_Å3": {"Cr": 13.7, "Mn": 14.5}}, "structure": {"cell": {"a": 3.044}, "sites": [["Cr", "1a", 0, 0, 0], ["Mn", "1b", 0.5, 0.5, 0.5]], "relaxed_in": "r²SCAN", "starting_structure": "a calculated one from the Alexandria database"}, "ground_state": {"method": "r²SCAN", "program": "our DFT code", "energy_above_hull_meV_per_atom": 23, "magnetic_order": "ferrimagnetic"}, "notes_on_the_results": {"notes": ["The remaining notes are on the crystal's structure and ground state.", "The crystal's relaxation moved far from the starting structure.", "The crystal's relaxation began in space group P2_1/m with 4 atoms in the primitive cell, and ended within 0.03 Å of the higher symmetry of space group Pm-3m."]}, "run_times": {"this_property": ["Our DFT code, r²SCAN single point with Bader charges (4 atoms, 3,630 k-points, spin-polarised): 1.7 min on 4 vCPUs (Intel Xeon)."]}}